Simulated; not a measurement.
{"formula": "CrFe5Al2", "space_group": "I4/mmm", "property": "magnetic ground state among collinear orders", "method": {"name": "r²SCAN", "program": "dft", "known_error": "On metals of V to Ni other than oxides and halides in our tests, it told rightly whether a magnet has a net moment or is an antiferromagnet in 82 of 96, made strong magnets' net moments 14% too large on average, and gave moments to 13 of 22 that have no magnetic order. Its competing phases and elements may have used any of our builds. Put on one zero, their energies agreed within 0.13 meV per atom in nine of ten, but about one magnetic run in fifty ended in another state."}, "notes": ["The moments are spins alone, and a site's is that within a sphere whose radius is about 0.4 of its atom's shortest bond.", "A label such as Fe1 counts that element's sites, in the structure's order.", "Moments that are too large can reverse the polarisation's sign, as they do in iron.", "r²SCAN puts the magnetic metals Cr, Fe and Co too low in energy beside many of their compounds, so one that has been made can seem unstable, most of all where that element is among its competing phases.", "In our tests r²SCAN made most magnetic metals' net moments too large, a few by over half. A weak moment can be several times too large, and even a large one may not be real."], "caution": "Some of these results are doubtful; see the notes after them.", "values": {"magnetic_order": "ferrimagnetic", "kind_of_order_is_decided_in_this_method": true, "net_moment_μB_per_formula_unit": 9.66, "magnetisation_T": 1.12, "site_moments_μB": {"Cr": -2.62, "Fe1": 2.79, "Fe2": 2.58, "Al": -0.08}, "spin_polarisation_at_fermi_level_percent": -6, "list_of_orders": [{"order": "the ground state's order (spins opposed in all of the Cr–Fe2 pairs at 2.53 Å, none of the Fe2–Fe2 pairs at 2.67 Å and none at 2.74 Å)", "energy_meV_per_magnetic_atom": 0}, {"order": "spins opposed in half of the Cr–Fe2 pairs at 2.53 Å, none of the Fe2–Fe2 pairs at 2.67 Å and none at 2.74 Å (1.9 μB on Cr)", "energy_meV_per_magnetic_atom": 61}, {"order": "spins opposed in all of the Cr–Fe2 pairs at 2.53 Å, none of the Fe2–Fe2 pairs at 2.67 Å and all at 2.74 Å (0.2 μB on Cr)", "energy_meV_per_magnetic_atom": 76}]}, "structure": {"cell": {"a": 4.302, "c": 10.823}, "sites": [["Cr", "2a", 0, 0, 0], ["Fe", "2b", 0, 0, 0.5], ["Fe", "8g", 0, 0.5, 0.1234], ["Al", "4e", 0, 0, 0.2536]], "relaxed_in": "r²SCAN", "starting_structure": "a calculated one from the Alexandria database"}, "ground_state": {"method": "r²SCAN", "program": "dft", "energy_above_hull_meV_per_atom": 179}, "notes_on_the_results": {"notes": ["By their coarse meshes of k-points, the list's energies can be several meV off.", "The polarisation is averaged over about 0.1 eV, and is negative since it favours the minority spin.", "In a separate calculation of its elastic constants at 0 K, a strain lowered the structure's energy, so it came out mechanically unstable. These values are for it undistorted.", "Spins are opposed in all of the Cr–Fe2 pairs at 2.53 Å and in none of the Fe1–Fe2 pairs at 2.53 Å.", "This is the lowest state found from 33 collinear starts. The list's distances and energies, per Cr or Fe atom, are from rougher runs with fewer k-points, on the structure relaxed from parallel spins. Some spins of a parallel start turned over by themselves, so there is no relaxed parallel state to compare with. The list leaves out further states, from +90 up."]}}